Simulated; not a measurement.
{"formula": "Ba3CoScO6", "space_group": "R-3c", "property": "band gap", "method": {"name": "HSE06, without phonons or spin–orbit coupling, but for the values that name the coupling", "program": "dft", "known_error": "In our tests on eight compounds of Cr, Fe, Co or Ni without moments, HSE06's gap was always wider than the measured one, by 0.5 to 2.3 eV, about as much as it lay above plain r²SCAN's."}, "notes": ["If this gap lies between the filled and the empty d levels of Co, HSE06 may overstate it, since in pyrite it sets such levels over 1 eV farther apart than GW does (Zhang and Jiang, 2021, Front. Chem. 9, 747972).", "HSE06's band edges were sought on its k-mesh, at points where the ground state's bands lie at or near their edges, and where its own levels pointed to a narrower gap. So a place that symmetry doesn't fix is usually taken from those bands, and is only rough.", "Coordinates of k are in the reciprocal axes of the conventional cell."], "values": {"band_gap_eV": 4.45, "gap_type": "indirect", "valence_top_at": "Γ", "conduction_bottom_at": "near k = (0.5, 0, 0.2)", "least_direct_gap_eV": 4.54, "least_direct_gap_at": "Γ", "band_gap_with_spin_orbit_eV": 4.44}, "structure": {"cell": {"a": 10.174, "c": 10.949}, "sites": [["Ba", "18e", 0.3665, 0, 0.25], ["Co", "6b", 0, 0, 0], ["Sc", "6a", 0, 0, 0.25], ["O", "36f", 0.0173, 0.159, 0.3858]], "relaxed_in": "r²SCAN+U (U = 2.3 eV on Co)", "starting_structure": "a guess, made by putting other elements into another crystal's structure, and relaxing or resizing it with learned potentials"}, "ground_state": {"method": "r²SCAN+U", "program": "dft", "energy_above_hull_meV_per_atom": 0, "band_gap_eV": 3.16, "magnetic_order": "none"}, "notes_on_the_results": {"notes": ["The gap with spin–orbit coupling is HSE06's, less the 0.01 eV that the coupling takes from the gap in r²SCAN on this structure."]}, "run_times": {"this_property": ["HSE06 single point with band energies (22 atoms, 3×3×3 k-mesh, bands at 4 k-points): 34 s on 16 vCPUs (AMD EPYC).", "r²SCAN single point, 2 runs (22 atoms): 12 s (54 k-points) and 21 s (128 k-points) on 4 vCPUs (AMD EPYC).", "r²SCAN single point with band energies (22 atoms, 54 k-points, bands at 29 k-points): 9 s on 16 vCPUs (AMD EPYC).", "r²SCAN single point with band energies (22 atoms, 54 k-points, bands at 14 k-points): 13 s on 4 vCPUs (AMD EPYC).", "r²SCAN+SOC single point with band energies (22 atoms, 54 k-points, with a search for the band edges over many further k-points): 21 s on 16 vCPUs (AMD EPYC).", "Together these used 20 vCPU-minutes.", "Of these, the runs added for a hybrid functional (methods run: HSE06) used 9.1 vCPU-minutes.", "Of these, the runs added for a study of the band edges with spin–orbit coupling (methods run: r²SCAN, r²SCAN+SOC) used 11 vCPU-minutes.", "A calculation may also rest on runs that weren't added for it."]}}